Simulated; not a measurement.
{"film": "amorphous In₂O₃ (in cells of 150 atoms)", "defect": "a proton", "series": "Protons in whole cells of amorphous oxides, from film to film", "method": "Plane-wave PAW DFT in our DFT code, at the one k-point (¼, ¼, ¼) and at the film's own fixed lattice. r²SCAN found the structures, with the middle of a smooth cutoff at 330 eV in the searches and then at 540 eV. HSE06, DD-PBE0 and HISS are single points at those structures, at 510 eV. DD-PBE0 has 1/ε∞ = 0.238 of exact exchange, by the film's calculated ε∞, and HISS is a double range-separated hybrid. An even number of electrons was relaxed without spin, and then tested for a lower magnetic state in r²SCAN, but not in the hybrids. \"HSE06, relaxed\" has each structure converged again in HSE06. The search alone was at the k-point (½, ½, ½). A site is named by the metals about its O in the perfect film. The proton was relaxed from three starts on every O, and from more on the lower ones, with no anneal of the film. The hydride was relaxed in holes throughout the cell, and again about the lowest. A minimum or a hop wasn't kept if its atoms that move over 0.5 Å are 20 or more, and form a chain across the cell, and so join their own images. A glass can relax for good when it's disturbed. So at low or limiting minima the defect was undone and the film relaxed, and any gain of over 0.05 eV was added back there, and at each minimum that is nearer to that film than to the first. That test can miss a gain, so a low site may still owe some of its depth to one. It can also find a gain that a form hadn't taken, which puts that form too high. At −1, H was also searched throughout the cell as a hydroxyl beside two electrons that metals trap, mostly by drawing two metals together as the O between them made way, or by making room for a lone pair on any Sn, Sb or Ge. That search was at (¼, ¼, ¼), and passed over any form whose undoing left the glass itself lower. Each such form has its own correction for images. It had no hops, so how fast it arises is unknown. The table's energies are r²SCAN single points at 540 eV on the search's structures. An O's lowest minimum may also be one that the search for hops came upon, and the low sites were searched hardest. The cell's lowest were relaxed again at 540 eV. A linear fit of ours, of the hybrids' energies to interatomic distances, then picked any further minima of charge +1 that a hybrid might put under the lowest, and up to three of those were converged too. One was passed over if it lay in another relaxed film, or if its own or a neighbour's undoing showed a gain in r²SCAN, or by that fit one of over half its depth in a hybrid. No value is the fit's. A formation energy has the Fermi level at the same method's conduction edge, with the atoms at rest, counts O from ½O₂ and H from ½H₂, and has Kumagai and Oba's correction for a charge's images, as the mean over the cell's converged structures at that charge. The level is the Fermi level at which the lowest forms that were found at the two charges tie, wherever they lie in the cell. It's counted from that edge, so one in the gap is negative. Lengths, charges and harmonic wavenumbers are r²SCAN's. A metal counts as bonded to O and to H within 2.65 and 2.45 Å for In. A bond to O is broken or made if it passes that by 0.15 Å on both sides.", "film's_making": "The film is modelled by 6 cubic and periodic cells of 150 atoms, with no surface and no hydrogen of their own. They're fully oxidised (In at +3), so no cation dopes them, and they have no carriers. A learned potential cooled each from a melt, at 30 K/ps from 1,900 to 700 K, at no pressure. 6 more of this film's cells were dropped for beginning to crystallise. r²SCAN relaxed the cells to zero pressure, though a cube keeps a shear stress, mostly of 1 to 2 GPa, and aged them: it put a vacancy (neutral, and +2) or a proton at each O, or a hydride beside each metal atom, relaxed, undid that and relaxed again, and kept forms that were over 0.04 eV lower with no O–O or metal–metal bond. A wider search can still find lower ones. A sputtered or ALD film isn't made so, and its structure may differ.", "known_errors": "The following tests are of the same methods in amorphous In–Ga–Zn oxides, and not in this film. In six cells of different compositions, r²SCAN's search for the proton went on with more starts at every O and about 70% more hops, which lowered the lowest site in one, by 0.06 eV. An anneal by a learned potential, of 32 ps at up to 900 K, then led to a deeper site in two, by 0.12 and 0.18 eV (9 and 15% of the long-range barrier), or in all six, by up to 0.5, if changes that span the cell count. None of those cells was of lowered density. Some of a site's depth in a hybrid may be a gain of the film's that r²SCAN lacks. The remaining tests were of defects at single sites in such films. Forms in five compositions were relaxed again in cells eight times as large, in r²SCAN at the lower cutoff and with no new search. Some bare vacancies then gave their electrons to the band, and fell by 0.4 to 1.5 eV (30% of r²SCAN's gap or more), so the small cell can hold forms that a film wouldn't. They were all three neutral ones whose filled level lay within 0.3 eV of the conduction edge, three of 13 from there to 0.7, and seven of nine at +1 within 0.6, but none of 13 deeper forms. With electrons kept at the defect, 39 levels moved by 0.05 eV (root mean square; 4% of that gap), and 81 formation energies by 0.06, but 20 others, in which more than five atoms move over 0.5 Å, by 0.18 (15%). At the same structures, 16 r²SCAN levels differed in VASP by 0.04 eV, and 40 formation energies by 0.07 (root mean squares; 3 and 5% of the gap). From each method's conduction edge, 29 levels lay on average 0.57 eV higher in r²SCAN than in the RPA with G₀W₀'s edge, and 0.40 higher in HSE06 (19 and 14% of G₀W₀'s gap). DD-PBE0's and HISS's differed from the RPA's by 2 and 5% of it (root mean squares), though their gaps are 17% wider. Those tests were made before the hydroxyl was searched at −1. With about twice the starts its energy stayed within 0.05 eV at 17 of 24 sites, fell at six, by up to 0.3 eV (about 25% of r²SCAN's gap), and rose at one, by 0.4. A site then also starts from the whole cell's other minima, which lowered about one in eight, by a median of 0.3 eV and up to 1.2. Others may be missed by as much. In cells eight times as large, 20 forms with two electrons trapped beside one H were relaxed again too. Five of the nine whose filled level lay over r²SCAN's conduction edge or within 0.3 eV of it gave them to the band, but none of 11 deeper ones. With their electrons kept, their levels moved by 0.05 eV (root mean square; 3% of r²SCAN's gap). With the hydroxyl, 13 r²SCAN levels differed in VASP by 0.02 eV (2% of the gap), and 11 lay on average 0.57 eV over the RPA's, HSE06's 0.36 over, DD-PBE0's 0.04 under and HISS's 0.06 over (19, 12, 1 and 2% of G₀W₀'s gap). The correction for images puts its whole charge at the H, which by a model of two point charges lowers its level by about 0.02 eV.", "lab_check": "Nothing that this method gives for defects in this film has been checked against measurements. Against six measured amorphous oxides with Sn or Mg, HSE06's gaps were on average 31% too narrow, and HISS's and DD-PBE0's 12 and 15% off (root mean squares). What follows is of the same method in oxides of In, Ga and Zn alone. We found no measured thermodynamic level or formation energy of this defect in an amorphous film, so those and their trends with composition are unchecked. r²SCAN and HSE06 make H a shallow donor in crystalline ZnO, In₂O₃ and β-Ga₂O₃, as H or muonium is observed to be, while DD-PBE0 and HISS put its (+1/−1) level 0.3 eV under β-Ga₂O₃'s conduction edge. In dense amorphous InGaZnO₄ each method makes the lowest H⁺ stabler than the lowest H⁻ up to the conduction edge, in all eight cells, and in HSE06 no neutral atom was stable at any of 58 sites, as measured carriers and muons imply. A hydroxyl beside two trapped electrons, which was searched after that check, is stabler than the cell's lowest H⁺ at the edge in one of them in DD-PBE0 and HISS, and in none in r²SCAN or HSE06. With no bar set, H⁻'s filled level there (at the 50 or so sites where it stood out from the valence band) was on average 27% shallower in HSE06 than a measured state that grows with H but may be OH's, and 3 to 6% deeper in HISS and DD-PBE0. Five of hydrogen's harmonic wavenumbers in crystalline ZnO and In₂O₃ were 5.3% from measured ones in r²SCAN (root mean square, with the stretches' anharmonicity taken out), which just misses our bar of 5%. HSE06's gap of amorphous InGaZnO₄ is 21% under measured ones, and DD-PBE0's and HISS's are 8 to 9% over.", "cell": {"name": "cell 3", "atoms": "In60 O90", "side_Å": 12.55, "film's_density_g/cm³": 7.01, "defects_per_cm³": "5e+20"}, "table_in_r²SCAN": {"columns": "the O and its metals; and at its lowest minimum, H's distances to that O and to the next in Å, the furthest move of an atom of the film in Å, and the energy. Energies are in eV, over the table's lowest.", "rows": ["60 In4 0.981 2.07 1.5 1.05", "61 In4 1.028 1.43 1.1 0.67", "62 In4 0.976 1.96 0.5 1.44", "63 In3 0.987 1.75 0.2 0.46", "64 In4 1.005 1.55 1.9 0.53", "65 In3 0.978 2.02 0.2 0.32", "66 In4 1.032 1.48 1.6 0.60", "67 In4 0.980 1.73 0.3 1.18", "68 In4 0.990 1.76 0.8 0.67", "69 In4 1.004 1.67 0.8 0.76", "70 In4 0.986 1.72 0.9 1.09", "71 In3 0.970 2.31 0.8 0.41", "72 In4 1.036 1.48 1.1 0.16", "73 In3 0.968 2.24 1.3 0.29", "74 In4 1.012 1.68 0.7 0.63", "75 In4 1.005 1.61 0.6 0.88", "76 In3 0.974 2.18 1.0 0.80", "77 In4 0.981 1.86 1.0 0.69", "78 In4 1.021 1.55 0.6 0.85", "79 In4 0.983 1.79 0.5 1.65", "80 In4 1.013 1.67 1.0 0.87", "81 In4 0.969 2.04 0.7 1.11", "82 In4 0.973 2.12 0.9 0.59", "83 In4 0.964 2.29 1.1 0.92", "84 In4 1.001 1.60 0.4 0.86", "85 In4 0.975 2.02 1.0 0.96", "86 In4 0.977 1.75 0.3 1.21", "87 In4 0.999 1.55 0.9 0.37", "88 In4 1.008 1.66 0.8 0.72", "89 In4 1.002 1.61 0.8 0.78", "90 In4 0.994 1.73 0.7 0.83", "91 In3 1.037 1.50 0.2 0.41", "92 In3 0.968 2.24 0.7 1.13", "93 In4 0.975 2.43 1.0 1.59", "94 In4 0.994 1.77 0.8 0.60", "95 In4 0.998 1.78 0.8 0.68", "96 In3 1.000 1.69 0.9 0.63", "97 In4 1.009 1.61 1.3 0.02", "98 In4 0.992 1.73 0.7 0.64", "99 In4 1.001 1.66 1.3 0.40", "100 In3 0.974 2.30 1.1 0.65", "101 In3 1.017 1.58 0.8 0.77", "102 In4 0.971 2.35 0.7 1.46", "103 In3 0.976 2.15 0.2 1.08", "104 In4 1.024 1.49 0.6 0.55", "105 In4 0.975 2.28 0.7 1.18", "106 In4 0.979 1.91 0.9 1.53", "107 In4 1.042 1.48 0.3 0.62", "108 In4 1.015 1.59 0.4 1.53", "109 In4 0.970 2.49 0.7 1.20", "110 In4 1.000 1.69 0.5 0.91", "111 In3 0.978 2.08 0.7 0.84", "112 In4 1.007 1.67 1.4 0.88", "113 In3 0.979 1.94 0.2 0.51", "114 In4 1.014 1.55 0.5 1.06", "115 In4 0.993 1.84 0.7 0.84", "116 In4 0.977 1.97 0.9 0.79", "117 In4 1.030 1.59 0.5 0.93", "118 In3 1.034 1.49 0.2 0.39", "119 In4 0.983 1.90 0.7 0.70", "120 In4 0.995 1.67 0.7 0.52", "121 In3 1.046 1.50 1.4 0.57", "122 In3 0.975 2.25 0.3 0.77", "123 In4 1.015 1.55 1.0 1.40", "124 In4 0.994 1.67 0.7 0.89", "125 In4 1.019 1.50 1.0 0.40", "126 In4 0.976 2.02 0.8 0.88", "127 In4 0.969 2.19 0.3 1.12", "128 In3 0.998 1.65 0.9 0.72", "129 In4 0.990 1.93 0.9 0.83", "131 In3 0.991 1.67 0.8 0.00", "132 In4 0.983 1.87 0.3 1.20", "133 In4 1.010 1.54 0.6 1.02", "134 In3 0.969 2.20 0.8 0.61", "135 In4 1.030 1.55 0.8 1.05", "136 In4 0.990 1.64 0.5 1.27", "137 In4 1.004 1.59 0.7 0.53", "138 In3 0.999 1.72 0.8 0.51", "139 In3 1.021 1.61 0.4 0.77", "140 In4 0.982 2.02 0.6 1.43", "141 In4 0.995 1.61 0.8 1.14", "142 In4 1.044 1.48 0.3 1.45", "143 In3 0.968 2.23 0.8 0.65", "144 In4 0.982 1.87 0.4 0.86", "145 In3 0.985 1.76 0.3 0.43", "146 In4 1.043 1.45 0.5 1.09", "147 In4 1.060 1.43 0.4 0.68", "148 In4 1.002 1.64 1.0 0.91", "149 In4 0.978 2.11 1.0 0.82"], "mean_eV": 0.82, "standard_deviation_eV": 0.35, "mean_by_metals_eV": {"In3": "0.60 at 23 sites", "In4": "0.90 at 66 sites"}}, "O_on_which_no_minimum_was_kept": {"In4": 1}, "cell's_gap_eV": {"r²SCAN": 1.03, "HSE06": 1.96, "DD-PBE0": 2.54, "HISS": 2.91, "HSE06, relaxed": 2.03}, "lowest_at_charge_+1": [{"site": "O 131 (In3)", "its_metals_in_the_perfect_film_(and_how_many_O_each_has)": "In at 2.10 Å (6 O), In at 2.14 Å (6 O), In at 2.16 Å (6 O)", "hydrogen_is": "a hydroxyl", "hydrogen": [{"nearest_O_Å": 0.991, "next_O_Å": 1.67, "between_those_O_Å": 2.64, "nearest_O's_metals": "In at 2.14 Å (6 O), In at 2.17 Å (6 O), In at 2.45 Å (6 O)", "Bader_charge_e": 0.61}], "H's_wavenumbers_cm⁻¹": [3159, 1070, 946], "film's_change": {"furthest_move": "O by 0.78 Å", "move_over_0.5_Å": "4 O", "bonds_broken": "3 In–O", "bonds_made": "2 In–O"}, "atoms_within_3.5_Å_xyz": "H 0.00 0.00 0.00; O -0.28 -0.79 -0.53; O 0.77 1.32 0.67; O -0.67 -1.13 2.08; In 1.61 -1.54 -1.20; In -0.05 0.83 2.49; In -0.37 2.53 -0.69; In -1.52 -0.51 -2.29; O -0.57 1.35 -2.45; In -1.48 -2.61 0.58; O 2.78 -1.21 0.53; O -2.36 2.04 -0.36; O 0.58 -3.17 0.50; In 2.88 0.90 1.25; In 1.51 -2.09 2.10; O -2.64 -1.98 -1.11; O 0.31 -1.72 -3.01", "formation_energy_eV": {"r²SCAN": -1.77, "HSE06": -1.66, "DD-PBE0": -1.41, "HISS": -1.33, "HSE06, relaxed": -1.64}}, {"site": "O 131 (In3)", "its_metals_in_the_perfect_film_(and_how_many_O_each_has)": "In at 2.10 Å (6 O), In at 2.14 Å (6 O), In at 2.16 Å (6 O)", "hydrogen_is": "a hydroxyl", "hydrogen": [{"nearest_O_Å": 0.988, "next_O_Å": 1.7, "between_those_O_Å": 2.66, "nearest_O's_metals": "In at 2.12 Å (5 O), In at 2.17 Å (6 O), In at 2.40 Å (6 O)", "Bader_charge_e": 0.61}], "H's_wavenumbers_cm⁻¹": [3225, 1042, 908], "film's_change": {"furthest_move": "O by 0.82 Å", "move_over_0.5_Å": "4 O and 1 In", "bonds_broken": "4 In–O", "bonds_made": "4 In–O"}, "atoms_within_3.5_Å_xyz": "H 0.00 0.00 0.00; O -0.26 -0.78 -0.55; O 0.87 1.32 0.63; O -0.58 -1.07 2.04; In 1.65 -1.42 -1.22; In 0.05 0.88 2.47; In -0.27 2.54 -0.71; In -1.46 -0.49 -2.33; O -0.47 1.37 -2.49; In -1.42 -2.58 0.53; O -2.27 2.04 -0.39; O 2.89 -1.17 0.47; O 0.64 -3.15 0.54; In 1.61 -2.05 2.08; In 2.99 0.94 1.23; O 0.38 -1.61 -3.06; O -2.58 -2.02 -1.21", "formation_energy_eV": {"r²SCAN": -1.76, "HSE06": -1.6, "DD-PBE0": -1.35, "HISS": -1.23, "HSE06, relaxed": -1.64}, "notes": ["Converging it again in HSE06 moved an atom by 0.6 Å, to the same structure as another site, so the two count once in relaxed HSE06."]}, {"site": "O 97 (In4)", "its_metals_in_the_perfect_film_(and_how_many_O_each_has)": "In at 2.05 Å (6 O), In at 2.09 Å (6 O), In at 2.18 Å (6 O), In at 2.36 Å (6 O)", "hydrogen_is": "a hydroxyl", "hydrogen": [{"nearest_O_Å": 1.009, "next_O_Å": 1.6, "between_those_O_Å": 2.58, "nearest_O's_metals": "In at 2.10 Å (6 O), In at 2.21 Å (6 O), In at 2.42 Å (6 O)", "Bader_charge_e": 0.62}], "H's_wavenumbers_cm⁻¹": [2850, 1254, 1076], "film's_change": {"furthest_move": "O by 1.35 Å", "move_over_0.5_Å": "2 O and 1 In", "bonds_broken": "3 In–O", "bonds_made": "3 In–O"}, "atoms_within_3.5_Å_xyz": "H 0.00 0.00 0.00; O -0.30 0.82 0.51; O 0.34 -1.51 -0.42; O 2.34 0.58 0.33; In 1.20 0.64 2.12; In -2.40 0.69 0.38; In -0.66 -2.27 1.26; In 1.25 2.41 -0.44; In -0.58 -1.33 -2.42; O -2.22 -0.15 -1.75; O 0.11 1.85 -2.17; O -2.56 -1.49 0.47; In 2.43 -1.61 -0.86; O 0.95 -1.55 2.44", "formation_energy_eV": {"r²SCAN": -1.75, "HSE06": -1.57, "DD-PBE0": -1.32, "HISS": -1.14, "HSE06, relaxed": -1.54}}], "lowest_H⁻_at_charge_−1,_from_151_starts": [{"hydrogen_is": "H on metal", "hydrogen": [{"nearest_O_Å": 2.462, "its_metals": "In at 1.82 Å (5 O), In at 2.25 Å (6 O)", "Bader_charge_e": -0.44}], "H's_wavenumbers_cm⁻¹": [1523, 700, 639], "film's_change": {"furthest_move": "In by 0.80 Å", "move_over_0.5_Å": "1 In and 1 O", "bonds_broken": "2 In–O", "bonds_made": "4 In–O"}, "atoms_within_3.5_Å_xyz": "H 0.00 0.00 0.00; In -0.48 0.86 -1.53; In 0.36 -1.91 1.14; O -0.18 -0.17 2.45; O 2.27 -0.74 0.72; O -2.40 -0.16 -1.16; O -0.42 2.66 -0.24; In 2.45 1.24 -0.10; O -0.61 -2.59 -0.69; In -0.70 1.87 1.90; O 1.77 0.77 -1.99; O 1.52 1.82 1.75; O -0.58 -0.81 -3.09; In -2.64 -2.17 -0.05; O -2.78 1.31 1.62; O -1.65 -2.51 1.78", "formation_energy_eV": {"r²SCAN": 1.57, "HSE06": 1.55, "DD-PBE0": 1.28, "HISS": 1.19, "HSE06, relaxed": 1.52}}, {"hydrogen_is": "H on metal", "hydrogen": [{"nearest_O_Å": 2.492, "its_metals": "In at 1.90 Å (5 O), In at 1.98 Å (5 O)", "Bader_charge_e": -0.47}], "H's_wavenumbers_cm⁻¹": [1375, 1068, 695], "film's_change": {"furthest_move": "In by 0.24 Å"}, "atoms_within_3.5_Å_xyz": "H 0.00 0.00 0.00; In 1.83 0.42 0.27; In -1.00 1.69 -0.22; O -1.10 0.62 -2.15; O 1.07 0.53 2.30; O 1.05 2.37 -0.31; O -2.36 0.65 1.05; O 1.84 -1.76 0.81; O -1.46 -2.20 -0.58; In 0.58 -2.72 -0.66; O 2.41 0.02 -1.75; In 0.81 0.26 -2.99; In -1.03 0.88 2.81; In -2.65 -1.47 0.89; O -1.21 -1.40 2.58; O 0.28 -1.80 -2.67; In 0.92 -1.69 2.77; O -0.68 2.85 1.75; In -2.01 -1.24 -2.47", "formation_energy_eV": {"r²SCAN": 1.6, "HSE06": 1.49, "DD-PBE0": 1.23, "HISS": 1.07, "HSE06, relaxed": 1.45}}], "level_(+1/−1)_with_H⁻_alone_at_−1,_from_the_conduction_edge_eV": {"r²SCAN": 1.67, "HSE06": 1.58, "DD-PBE0": 1.32, "HISS": 1.2, "HSE06, relaxed": 1.55}, "methods_agree_on_its_sign": true, "lowest_hydroxyls_beside_two_trapped_electrons_at_charge_−1,_from_346_starts": [{"hydrogen_is": "a hydroxyl", "hydrogen": [{"nearest_O_Å": 0.994, "next_O_Å": 1.8, "between_those_O_Å": 2.76, "nearest_O's_metals": "In at 2.20 Å (6 O), In at 2.26 Å (5 O), In at 2.48 Å (4 O)", "Bader_charge_e": 0.59}], "trapped_electrons": {"of_the_highest_filled_level": "In with 4 O has 28% (and gains 0.78 e), In with 6 O has 4% (and gains 0.15 e)", "closest_of_those_metals": "In–In at 3.22 Å, against 3.45 in the perfect film"}, "H's_wavenumbers_cm⁻¹": [3156, 1088, 945], "film's_change": {"furthest_move": "O by 1.82 Å", "move_over_0.5_Å": "5 O", "bonds_broken": "2 In–O", "bonds_made": "5 In–O"}, "atoms_within_3.5_Å_xyz": "H 0.00 0.00 0.00; O 0.56 0.71 0.40; O -0.85 -1.55 -0.30; In 1.17 -2.00 -0.81; In -0.47 0.68 2.34; In -0.24 2.68 -0.37; O -2.26 0.08 1.52; O 2.59 -0.45 -1.28; O -1.44 1.84 -1.90; In 3.01 0.40 0.69; O -0.44 -1.59 2.66; In -1.89 -1.30 -2.17; In -2.14 -2.04 1.36; O 2.48 -2.01 0.90; O -0.33 2.85 1.81", "formation_energy_eV": {"r²SCAN": 1.46, "HSE06": 1.37, "DD-PBE0": 1.11, "HISS": 1.22, "HSE06, relaxed": 1.34}, "notes": ["Here, in r²SCAN and HSE06, the highest filled level lies over the conduction edge or within 0.3 eV of it, so in a larger cell the band may take its electrons."]}, {"hydrogen_is": "a hydroxyl", "hydrogen": [{"nearest_O_Å": 0.985, "next_O_Å": 1.64, "between_those_O_Å": 2.61, "nearest_O's_metals": "In at 2.15 Å (5 O), In at 2.21 Å (6 O), In at 2.62 Å (6 O)", "Bader_charge_e": 0.59}], "trapped_electrons": {"of_the_highest_filled_level": "In with 4 O has 22% (and gains 0.67 e), In with 4 O has 13% (and gains 0.40 e)", "closest_of_those_metals": "In–In at 2.88 Å, against 3.46 in the perfect film"}, "H's_wavenumbers_cm⁻¹": [3220, 1084, 956], "film's_change": {"furthest_move": "O by 2.17 Å", "move_over_0.5_Å": "4 O and 1 In", "bonds_broken": "4 In–O", "bonds_made": "5 In–O"}, "atoms_within_3.5_Å_xyz": "H 0.00 0.00 0.00; O 0.52 -0.75 -0.36; O -0.78 1.43 0.20; In 0.85 1.50 -1.66; In -0.89 0.42 2.21; In -0.86 -2.35 -0.73; O 1.39 0.43 2.19; In 2.45 -0.83 0.71; O 2.50 1.17 -0.23; O -2.50 -1.02 -0.95; In -2.31 1.20 -1.40; O -0.82 1.03 -2.84; In -0.01 -2.31 2.42; O 0.20 -2.26 -2.57", "formation_energy_eV": {"r²SCAN": 1.65, "HSE06": 1.54, "DD-PBE0": 1.27, "HISS": 1.34, "HSE06, relaxed": 1.5}, "notes": ["Here, in r²SCAN, the highest filled level lies over the conduction edge or within 0.3 eV of it, so in a larger cell the band may take its electrons."]}], "that_level_with_the_lower_of_H⁻_and_a_hydroxyl_beside_two_trapped_electrons_eV": {"r²SCAN": 1.61, "HSE06": 1.52, "DD-PBE0": 1.26, "HISS": 1.2, "HSE06, relaxed": 1.49}, "methods_agree_on_that_one's_sign": true, "note_on_it": "In r²SCAN and HSE06 it rests on a shallow trap, whose electrons the band may take in a larger cell.", "notes": ["The defect was undone at 38 minima of charge +1, and the film gained under 0.05 eV at each."], "run_times": ["rough r²SCAN relaxations of a search, in our DFT code, 164 runs (150 to 151 atoms): 38 to 2,928 s each on 4 vCPUs (AMD EPYC, Intel Xeon).", "r²SCAN single points at the search's sites, with the search for lower states, in our DFT code, 5 runs (151 atoms): 20 to 79 s each on one H100.", "r²SCAN relaxation and single point, in our DFT code, 15 runs (150 to 151 atoms): 148 to 759 s each on 8 vCPUs (AMD EPYC, Intel Xeon).", "single points in HSE06, DD-PBE0, HISS, with the search for lower states, in our DFT code, 32 runs (150 to 151 atoms): 34 to 62 s each on one H100.", "HSE06 relaxation and single point, in our DFT code, 13 runs (150 to 151 atoms): 18 to 34 s each on one H100.", "single points in r²SCAN, HSE06, DD-PBE0, HISS, with the search for lower states, in our DFT code (150 atoms): 2,017 s on 32 vCPUs (AMD EPYC).", "single points in HSE06, with the search for lower states, in our DFT code (150 atoms): 684 s on 32 vCPUs (AMD EPYC).", "the whole cell's rough r²SCAN force constants, by finite differences, in our DFT code, 28 runs (151 atoms): 105 to 159 s each on one H100.", "r²SCAN saddle search and single point, in our DFT code, 19 runs (151 atoms): 154 to 709 s each on 8 vCPUs (AMD EPYC, Intel Xeon).", "HSE06 saddle search and single point, in our DFT code, 19 runs (151 atoms): 25 to 45 s each on one H100.", "the molecule H₂ in each method, in our DFT code (2 atoms): 105 s on 8 vCPUs (AMD EPYC).", "r²SCAN force constants by finite differences, in our DFT code, 13 runs (151 atoms): 128 to 1,501 s each on 8 vCPUs (AMD EPYC, Intel Xeon).", "single points in HSE06, DD-PBE0, HISS, with the search for lower states, in our DFT code (151 atoms): 1,010 s on 16 vCPUs (Intel Xeon).", "HSE06 relaxation and single point, in our DFT code (151 atoms): 517 s on 16 vCPUs (Intel Xeon)."]}